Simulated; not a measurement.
{"formula": "C11H12ClN", "space_group": "P2_1", "property": "electric field gradients and quadrupole couplings", "method": {"name": "r²SCAN+rVV10", "program": "dft", "known_error": "In our tests on 74 crystals, 83 quadrupole couplings of various elements lay typically 10% from the measured ones, and within 25% four times in five, though small ones can be far off."}, "notes": ["The gradients are for atoms at rest. Vzz is the tensor's principal value of largest size. A coupling is the size of eQVzz/h, for the isotope's tabulated quadrupole moment Q (Stone, IAEA, INDC(NDS)-0833, 2021). A site's number counts its element's sites in the structure's order.", "Our tests had no ²H, and no ¹⁴N in a molecule. Where water or a CH₃, NH₃ or NH₄ group turns, a measured coupling is an average, and can be far smaller.", "The remaining notes are on the crystal's structure and ground state.", "In a crystal of molecules, the gap in r²SCAN+rVV10 was typically 35 to 45% narrower than by G₀W₀ in our tests."], "values": {"sites": {"C1": {"Vzz_1e21_V_per_m2": 2.98, "asymmetry": 0.27}, "C2": {"Vzz_1e21_V_per_m2": 3.07, "asymmetry": 0.22}, "C3": {"Vzz_1e21_V_per_m2": 3.02, "asymmetry": 0.24}, "C4": {"Vzz_1e21_V_per_m2": 2.92, "asymmetry": 0.14}, "C5": {"Vzz_1e21_V_per_m2": 3.04, "asymmetry": 0.18}, "C6": {"Vzz_1e21_V_per_m2": 2.61, "asymmetry": 0.14}, "C7": {"Vzz_1e21_V_per_m2": 2.5, "asymmetry": 0.15}, "C8": {"Vzz_1e21_V_per_m2": 3.76, "asymmetry": 0.19}, "C9": {"Vzz_1e21_V_per_m2": 2.26, "asymmetry": 0.68}, "C10": {"Vzz_1e21_V_per_m2": 3.14, "asymmetry": 0.11}, "C11": {"Vzz_1e21_V_per_m2": 2.76, "asymmetry": 0.25}, "H1": {"Vzz_1e21_V_per_m2": 2.79, "asymmetry": 0.05, "isotope": "2H", "quadrupole_coupling_size_MHz": 0.193, "highest_NQR_line_MHz": 0.147}, "H2": {"Vzz_1e21_V_per_m2": 2.82, "asymmetry": 0.06, "isotope": "2H", "quadrupole_coupling_size_MHz": 0.195, "highest_NQR_line_MHz": 0.149}, "H3": {"Vzz_1e21_V_per_m2": 2.86, "asymmetry": 0.06, "isotope": "2H", "quadrupole_coupling_size_MHz": 0.197, "highest_NQR_line_MHz": 0.151}, "H4": {"Vzz_1e21_V_per_m2": 2.52, "asymmetry": 0.03, "isotope": "2H", "quadrupole_coupling_size_MHz": 0.174, "highest_NQR_line_MHz": 0.132}, "H5": {"Vzz_1e21_V_per_m2": 2.89, "asymmetry": 0.05, "isotope": "2H", "quadrupole_coupling_size_MHz": 0.2, "highest_NQR_line_MHz": 0.152}, "H6": {"Vzz_1e21_V_per_m2": 2.65, "asymmetry": 0.09, "isotope": "2H", "quadrupole_coupling_size_MHz": 0.183, "highest_NQR_line_MHz": 0.142}, "H7": {"Vzz_1e21_V_per_m2": 2.56, "asymmetry": 0.02, "isotope": "2H", "quadrupole_coupling_size_MHz": 0.177, "highest_NQR_line_MHz": 0.133}, "H8": {"Vzz_1e21_V_per_m2": 2.88, "asymmetry": 0.1, "isotope": "2H", "quadrupole_coupling_size_MHz": 0.199, "highest_NQR_line_MHz": 0.154}, "H9": {"Vzz_1e21_V_per_m2": 2.89, "asymmetry": 0.08, "isotope": "2H", "quadrupole_coupling_size_MHz": 0.2, "highest_NQR_line_MHz": 0.154}, "H10": {"Vzz_1e21_V_per_m2": 2.63, "asymmetry": 0.09, "isotope": "2H", "quadrupole_coupling_size_MHz": 0.182, "highest_NQR_line_MHz": 0.14}, "H11": {"Vzz_1e21_V_per_m2": 2.88, "asymmetry": 0.06, "isotope": "2H", "quadrupole_coupling_size_MHz": 0.199, "highest_NQR_line_MHz": 0.152}, "H12": {"Vzz_1e21_V_per_m2": 2.56, "asymmetry": 0.02, "isotope": "2H", "quadrupole_coupling_size_MHz": 0.177, "highest_NQR_line_MHz": 0.134}, "N": {"Vzz_1e21_V_per_m2": 2.24, "asymmetry": 0.11, "isotope": "14N", "quadrupole_coupling_size_MHz": 1.11, "highest_NQR_line_MHz": 0.861}, "Cl": {"Vzz_1e21_V_per_m2": -4.02, "asymmetry": 0.15, "Vzz_axis": "at 88° to the line to its nearest atom, an H", "isotope": "35Cl", "quadrupole_coupling_size_MHz": 7.95, "highest_NQR_line_MHz": 3.99}}}, "structure": {"cell": {"a": 5.212, "b": 9.293, "c": 9.864, "beta": 98.89}, "sites": [["C", "2a", -0.0034, 0, 0.0713], ["C", "2a", 0.0578, 0.9972, 0.2113], ["C", "2a", 0.0846, 0.9229, 0.8443], ["C", "2a", 0.1449, 0.9206, 0.9889], ["C", "2a", 0.2332, 0.8483, 0.7648], ["C", "2a", 0.266, 0.9119, 0.2751], ["C", "2a", 0.3609, 0.8374, 0.0528], ["C", "2a", 0.3675, 0.237, 0.7365], ["C", "2a", 0.4157, 0.8326, 0.1991], ["C", "2a", 0.4488, 0.7681, 0.8271], ["C", "2a", 0.4892, 0.2625, 0.0324], ["H", "2a", 0.0565, 0.5576, 0.7254], ["H", "2a", 0.0802, 0.4857, 0.2038], ["H", "2a", 0.1667, 0.563, 0.978], ["H", "2a", 0.1398, 0.1927, 0.551], ["H", "2a", 0.1848, 0.8511, 0.6538], ["H", "2a", 0.188, 0.2603, 0.7763], ["H", "2a", 0.2791, 0.3569, 0.5535], ["H", "2a", 0.3045, 0.9105, 0.3863], ["H", "2a", 0.3226, 0.1996, 0.9877], ["H", "2a", 0.4143, 0.1239, 0.7584], ["H", "2a", 0.4341, 0.2092, 0.2358], ["H", "2a", 0.46, 0.2055, 0.5419], ["N", "2a", 0.3086, 0.2506, 0.5849], ["Cl", "2a", 0.2136, 0.5741, 0.4787]], "relaxed_in": "r²SCAN+rVV10", "starting_structure": "a measured one from the Crystallography Open Database"}, "ground_state": {"method": "r²SCAN+rVV10", "program": "dft", "energy_above_hull_meV_per_atom": 131, "magnetic_order": "none"}, "notes_on_the_results": {"notes": ["Among the atoms of Cl, Vzz lies along 2 different directions.", "By Löwdin's projections, Cl's p orbital along the axis of Vzz holds 1.95 electrons, and the two across it 1.87 each on average. These counts move charge from anions to cations, so they compare only between sites with like neighbours, and to about 0.03 electron. In our tests an imbalance of under 0.2 electron followed the gradient poorly."]}, "run_times": {"this_property": ["r²SCAN+rVV10 single point with electric field gradients (50 atoms, 84 k-points): 20 s on 16 vCPUs (AMD EPYC).", "r²SCAN+rVV10 single point (50 atoms, 84 k-points): 29 s on 16 vCPUs (AMD EPYC).", "Together these used 13 vCPU-minutes."]}}